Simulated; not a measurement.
{"material": "Cu(111) on SrO-ended SrTiO₃(001) (cubic perovskite structure)", "family": "metal films on oxides and halides", "design": {"metal": "Cu(111)", "substrate": "SrTiO3(001):SrO"}, "interface": "Cu(111) on SrO-ended SrTiO₃(001) (cubic perovskite structure)", "metal_structure": "fcc", "model": "A clean film on a clean face, at 0 K. It is strained to a common cell with at least six of its atoms to a layer, and never to a smaller one or a multiple of that, even where the two lattices match, so it usually meets the face at many different sites. The work of adhesion is the work to part them, or twice the metal's surface energy if that is less. The contact angle follows from it by the Young–Dupré equation.", "method": "r²SCAN+rVV10 with PAW at 450 eV, in the DFT code. The learned potential PET-MAD searched for the face's reconstruction and the film's placing, and DFT relaxed the lowest that it found, with the ceramic's lower half held and the film's outer layers rigid. There is no dipole correction. Each material's crystal and surface energy, and an insulator's band edges, were calculated once beforehand, and aren't among this design's timed runs.", "check_against_measurements": {"summary": "The work of adhesion was compared with published wetting, mostly read at second hand (Harding 1970, Ogino 1973, Li 1992, Gladkikh 2015, and others). Nearly all is of liquid drops, whose works were divided by 0.78, the median ratio of the liquids' measured tensions to the calculated surface energies. On 46 pairs, changes were 0.73 J/m² off, against 0.84 for predicting none, but changes of substrate alone were no better than predicting none, and Fe, Co and Ni on silica came out about 1 J/m² too low. So the least change is supported only for a change of metal. A single contact angle, fitted to all pairs, does better, at 0.60. Pairs that reacted in the laboratory were left out, though some are allowed here, such as Ti on MgO. The angle was not scored, and the height and the barrier are unchecked. Three pairs that were found later, on Y₂O₃ and BaTiO₃, were missed by 0.4 to 0.6 J/m², and leave those figures nearly as they are. Only 16 of the listed crystals were compared, so the rest are unchecked, as are films of Sb, Bi and compounds.", "properties": {"work of adhesion": {"bar": "missed, with an error in a change of 0.73 J/m² where at most 0.45 was allowed, and 73% of signs right where 80% were needed", "least_change_taken_as_resolved": "0.8 J/m²"}}, "failed": {"a work of adhesion's change between two substrates": "an error in a change of 0.68 J/m², against a bar of 0.45 and 0.60 for predicting no change"}}, "known_limit": "The work to part is the strained film's, while the metal's surface energy is the unstrained one. The contact angle, the cap on the work of adhesion and any interface energy therefore mix the two, and may be biased where the strain changes the film's area by over 5%, as it does in this cell. The size of that bias wasn't calculated.", "warnings": ["There is no Hubbard U, and no spin unless the metal is a magnet, so electrons that pass to the oxide's cations are poorly described."], "caution": "Some of these results are doubtful; see the notes after them.", "work_of_adhesion_J_per_m2": 0.89, "work_to_part_J_per_m2": 0.89, "work_to_part_before_sides_relax_J_per_m2": 1.2, "work_to_part_by_PET_MAD_J_per_m2": 0.57, "given_back_as_sides_relax_J_per_m2": {"film": 0.22, "ceramic": 0.08}, "contact_angle_degrees": 121, "metal_surface_energy_J_per_m2": 1.85, "ceramic_surface_energy_mean_of_both_faces_J_per_m2": 1.43, "first_layer_above_highest_ceramic_atom_angstrom": 2.69, "first_layer_to_nearest_ceramic_atom": {"Cu–Sr": {"least_angstrom": 3.14, "mean_angstrom": 3.36, "film_atoms": 15, "film_atoms_near_the_least": 14, "near_means_within_angstrom": 0.35}, "Cu–O": {"least_angstrom": 1.94, "mean_angstrom": 3.19, "film_atoms": 15, "film_atoms_near_the_least": 2, "near_means_within_angstrom": 0.35}, "Cu–Ti": {"least_angstrom": 3.99, "mean_angstrom": 4.98, "film_atoms": 15, "film_atoms_near_the_least": 2, "near_means_within_angstrom": 0.35}}, "in_the_top_angstrom_of_a_cell_of_the_bare_face": "1 O and 1 Sr", "area_angstrom2": 75.9, "film_principal_strains": [-0.0211, -0.0581], "angle_as_laid_between_film_shortest_in_plane_bond_and_face_shortest_repeat_degrees": 12.5, "k_mesh": [3, 3, 1], "electron_barrier_with_HSE06_edges_eV": 1.49, "ceramic_HSE06_gap_on_its_mesh_eV": 3.36, "barrier_range_over_the_middle_atoms_eV": 0.38, "barrier_definition": "The bulk's HSE06 conduction edge, lined up on the electrostatic potential at the slab's middle atoms, less the slab's r²SCAN+rVV10 Fermi level. The range is the span of those atoms' line-ups. That span is between single sites of a thin, relaxed slab, and isn't the mean's error. In 173 test designs the innermost atoms alone moved the mean by at most about 0.25 eV.", "bulk_HSE06_and_r2SCAN_edges_seconds_on_16_CPUs": 19, "structure_relaxed_by_PET_MAD": {"cell_angstrom": [[3.897, 7.794, 0.0], [-7.794, 3.897, 0.0], [0.0, 0.0, 29.977]], "elements": ["Sr", "Sr", "Sr", "Sr", "Sr", "O", "O", "O", "O", "O", "Ti", "Ti", "Ti", "Ti", "Ti", "O", "O", "O", "O", "O", "O", "O", "O", "O", "O", "Sr", "Sr", "Sr", "Sr", "Sr", "O", "O", "O", "O", "O", "Ti", "Ti", "Ti", "Ti", "Ti", "O", "O", "O", "O", "O", "O", "O", "O", "O", "O", "Sr", "Sr", "Sr", "Sr", "Sr", "O", "O", "O", "O", "O", "Ti", "Ti", "Ti", "Ti", "Ti", "O", "O", "O", "O", "O", "O", "O", "O", "O", "O", "Cu", "Cu", "Cu", "Cu", "Cu", "Cu", "Cu", "Cu", "Cu", "Cu", "Cu", "Cu", "Cu", "Cu", "Cu", "Cu", "Cu", "Cu", "Cu", "Cu", "Cu", "Cu", "Cu", "Cu", "Cu", "Cu", "Cu", "Cu", "Cu", "Cu", "Cu", "Cu", "Cu", "Cu", "Cu", "Cu", "Cu", "Cu", "Cu", "Cu", "Cu", "Cu", "Cu", "Cu", "Cu", "Cu", "Cu", "Cu", "Cu", "Cu", "Cu", "Cu", "Cu", "Cu", "Cu", "Cu", "Cu", "Cu", "Cu", "Cu"], "positions_angstrom": [[-3.891, 3.919, 15.129], [-3.935, 7.792, 15.137], [-3.919, 11.691, 15.104], [0.0, 3.902, 15.136], [-0.038, 7.778, 15.127], [-1.926, 1.904, 15.33], [-1.954, 5.848, 15.215], [-1.994, 9.799, 15.329], [-5.821, 5.879, 15.2], [1.93, 5.814, 15.2], [-1.961, 1.944, 13.333], [-1.965, 5.848, 13.37], [-1.968, 9.753, 13.336], [-5.854, 5.852, 13.361], [1.926, 5.842, 13.36], [-0.006, 9.745, 13.373], [-3.896, 5.847, 13.26], [-3.891, 9.749, 13.298], [-0.016, 1.946, 13.308], [-0.009, 5.847, 13.267], [-1.954, 3.881, 13.33], [-1.953, 7.815, 13.331], [-5.845, 3.894, 13.298], [-5.851, 7.796, 13.247], [1.936, 7.801, 13.303], [-3.904, 3.918, 11.311], [-3.913, 7.786, 11.312], [-0.004, -0.001, 11.308], [0.005, 3.906, 11.31], [-0.008, 7.775, 11.312], [-1.969, 1.95, 11.355], [-1.948, 5.847, 11.315], [-1.932, 9.743, 11.353], [-5.858, 5.831, 11.307], [1.956, 5.86, 11.308], [-1.949, 1.949, 9.406], [-1.949, 5.846, 9.406], [-1.949, 9.743, 9.406], [-5.846, 5.846, 9.406], [1.948, 5.846, 9.406], [-3.897, 1.949, 9.406], [-3.897, 5.846, 9.406], [-3.897, 9.743, 9.406], [0.0, 1.949, 9.406], [0.0, 5.846, 9.406], [-1.949, 3.897, 9.406], [-1.949, 7.794, 9.406], [-5.846, 3.897, 9.406], [1.948, 3.897, 9.406], [1.948, 7.794, 9.406], [-3.884, 3.912, 7.338], [-3.884, 7.809, 7.338], [-7.781, 3.912, 7.338], [0.014, 3.912, 7.338], [0.014, 7.809, 7.338], [-1.96, 1.939, 7.431], [-1.96, 5.836, 7.431], [-1.96, 9.734, 7.431], [-5.857, 5.836, 7.431], [1.937, 5.836, 7.431], [-1.901, 1.997, 5.595], [-1.901, 5.894, 5.595], [-1.901, 9.791, 5.595], [-5.798, 5.894, 5.595], [1.996, 5.894, 5.595], [-0.046, 9.705, 5.501], [-3.943, 5.808, 5.501], [-3.943, 9.705, 5.501], [-0.046, 1.911, 5.501], [-0.046, 5.808, 5.501], [-1.991, 3.857, 5.5], [-1.991, 7.754, 5.5], [-5.888, 3.857, 5.5], [1.906, 3.857, 5.5], [1.906, 7.754, 5.5], [0.236, 10.901, 18.26], [-0.32, 8.63, 18.265], [3.074, 14.056, 18.2], [2.544, 11.679, 18.241], [-1.624, 12.401, 18.182], [-2.1, 10.082, 17.303], [-2.64, 7.857, 18.257], [0.726, 13.268, 18.203], [-3.439, 14.028, 18.197], [-3.944, 11.714, 18.257], [-4.45, 9.394, 18.178], [-1.1, 14.811, 18.24], [2.02, 9.438, 17.3], [-6.265, 11.026, 18.195], [-2.895, 16.406, 18.233], [1.172, 11.916, 20.331], [0.677, 9.574, 20.314], [0.14, 7.237, 20.312], [3.508, 12.694, 20.324], [-0.653, 13.463, 20.312], [-1.174, 11.114, 20.277], [-1.677, 8.805, 20.329], [1.692, 14.257, 20.319], [-2.473, 15.036, 20.324], [-2.976, 12.697, 20.327], [-3.48, 10.35, 20.271], [-0.13, 15.816, 20.323], [-4.812, 14.236, 20.282], [-5.313, 11.919, 20.315], [-5.829, 9.59, 20.308], [2.143, 12.906, 22.422], [1.623, 10.568, 22.422], [1.104, 8.229, 22.422], [0.584, 5.891, 22.422], [0.324, 14.464, 22.422], [-0.195, 12.126, 22.422], [-0.715, 9.788, 22.422], [-1.234, 7.45, 22.422], [-1.494, 16.023, 22.422], [-2.014, 13.685, 22.422], [-2.534, 11.347, 22.422], [-3.053, 9.009, 22.422], [-3.832, 15.244, 22.422], [-4.352, 12.906, 22.422], [-4.872, 10.568, 22.422], [0.238, 10.827, 24.477], [-0.282, 8.489, 24.477], [3.096, 13.945, 24.477], [2.576, 11.607, 24.477], [-1.581, 12.386, 24.477], [-2.1, 10.048, 24.477], [-2.62, 7.71, 24.477], [0.757, 13.166, 24.477], [-3.4, 13.945, 24.477], [-3.919, 11.607, 24.477], [-4.439, 9.268, 24.477], [-1.061, 14.724, 24.477], [2.056, 9.268, 24.477], [-6.257, 10.827, 24.477], [-2.88, 16.283, 24.477]]}, "structure_relaxed_by_DFT": {"cell_angstrom": [[3.897, 7.794, 0.0], [-7.794, 3.897, 0.0], [0.0, 0.0, 29.977]], "elements": ["Sr", "Sr", "Sr", "Sr", "Sr", "O", "O", "O", "O", "O", "Ti", "Ti", "Ti", "Ti", "Ti", "O", "O", "O", "O", "O", "O", "O", "O", "O", "O", "Sr", "Sr", "Sr", "Sr", "Sr", "O", "O", "O", "O", "O", "Ti", "Ti", "Ti", "Ti", "Ti", "O", "O", "O", "O", "O", "O", "O", "O", "O", "O", "Sr", "Sr", "Sr", "Sr", "Sr", "O", "O", "O", "O", "O", "Ti", "Ti", "Ti", "Ti", "Ti", "O", "O", "O", "O", "O", "O", "O", "O", "O", "O", "Cu", "Cu", "Cu", "Cu", "Cu", "Cu", "Cu", "Cu", "Cu", "Cu", "Cu", "Cu", "Cu", "Cu", "Cu", "Cu", "Cu", "Cu", "Cu", "Cu", "Cu", "Cu", "Cu", "Cu", "Cu", "Cu", "Cu", "Cu", "Cu", "Cu", "Cu", "Cu", "Cu", "Cu", "Cu", "Cu", "Cu", "Cu", "Cu", "Cu", "Cu", "Cu", "Cu", "Cu", "Cu", "Cu", "Cu", "Cu", "Cu", "Cu", "Cu", "Cu", "Cu", "Cu", "Cu", "Cu", "Cu", "Cu", "Cu", "Cu"], "positions_angstrom": [[-3.894, 3.929, 15.106], [-3.913, 7.791, 15.111], [-3.904, 11.695, 15.066], [0.01, 3.9, 15.112], [-0.013, 7.761, 15.104], [-1.91, 1.889, 15.361], [-1.95, 5.847, 15.22], [-2.002, 9.805, 15.364], [-5.832, 5.868, 15.204], [1.932, 5.824, 15.204], [-1.951, 1.943, 13.299], [-1.952, 5.846, 13.361], [-1.955, 9.75, 13.3], [-5.842, 5.854, 13.351], [1.939, 5.838, 13.351], [-0.004, 9.744, 13.393], [-3.897, 5.848, 13.261], [-3.884, 9.746, 13.297], [-0.02, 1.948, 13.3], [-0.006, 5.844, 13.262], [-1.956, 3.878, 13.333], [-1.948, 7.814, 13.333], [-5.842, 3.889, 13.296], [-5.848, 7.794, 13.247], [1.938, 7.803, 13.296], [-3.899, 3.93, 11.298], [-3.914, 7.781, 11.3], [-0.001, -0.0, 11.295], [0.014, 3.911, 11.3], [-0.002, 7.762, 11.298], [-1.98, 1.952, 11.364], [-1.95, 5.846, 11.323], [-1.922, 9.74, 11.364], [-5.861, 5.829, 11.314], [1.96, 5.862, 11.314], [-1.949, 1.949, 9.406], [-1.949, 5.846, 9.406], [-1.949, 9.743, 9.406], [-5.846, 5.846, 9.406], [1.948, 5.846, 9.406], [-3.897, 1.949, 9.406], [-3.897, 5.846, 9.406], [-3.897, 9.743, 9.406], [0.0, 1.949, 9.406], [0.0, 5.846, 9.406], [-1.949, 3.897, 9.406], [-1.949, 7.794, 9.406], [-5.846, 3.897, 9.406], [1.948, 3.897, 9.406], [1.948, 7.794, 9.406], [-3.884, 3.912, 7.338], [-3.884, 7.809, 7.338], [-7.781, 3.912, 7.338], [0.014, 3.912, 7.338], [0.014, 7.809, 7.338], [-1.96, 1.939, 7.431], [-1.96, 5.836, 7.431], [-1.96, 9.734, 7.431], [-5.857, 5.836, 7.431], [1.937, 5.836, 7.431], [-1.901, 1.997, 5.595], [-1.901, 5.894, 5.595], [-1.901, 9.791, 5.595], [-5.798, 5.894, 5.595], [1.996, 5.894, 5.595], [-0.046, 9.705, 5.501], [-3.943, 5.808, 5.501], [-3.943, 9.705, 5.501], [-0.046, 1.911, 5.501], [-0.046, 5.808, 5.501], [-1.991, 3.857, 5.5], [-1.991, 7.754, 5.5], [-5.888, 3.857, 5.5], [1.906, 3.857, 5.5], [1.906, 7.754, 5.5], [0.232, 10.897, 18.206], [-0.314, 8.616, 18.209], [3.073, 14.048, 18.143], [2.55, 11.675, 18.199], [-1.619, 12.408, 18.127], [-2.098, 10.084, 17.282], [-2.642, 7.842, 18.209], [0.734, 13.259, 18.15], [-3.433, 14.026, 18.149], [-3.941, 11.702, 18.209], [-4.452, 9.379, 18.13], [-1.09, 14.806, 18.181], [2.022, 9.427, 17.281], [-6.267, 11.0, 18.137], [-2.901, 16.397, 18.182], [1.179, 11.919, 20.278], [0.685, 9.575, 20.253], [0.146, 7.238, 20.26], [3.514, 12.695, 20.273], [-0.647, 13.463, 20.258], [-1.168, 11.116, 20.229], [-1.674, 8.807, 20.268], [1.699, 14.255, 20.266], [-2.463, 15.034, 20.27], [-2.969, 12.697, 20.268], [-3.475, 10.349, 20.226], [-0.124, 15.814, 20.273], [-4.805, 14.236, 20.238], [-5.31, 11.921, 20.251], [-5.827, 9.588, 20.253], [2.15, 12.906, 22.366], [1.63, 10.568, 22.366], [1.111, 8.229, 22.366], [0.591, 5.891, 22.366], [0.331, 14.465, 22.366], [-0.188, 12.126, 22.366], [-0.708, 9.788, 22.366], [-1.227, 7.45, 22.366], [-1.487, 16.023, 22.366], [-2.007, 13.685, 22.366], [-2.526, 11.347, 22.366], [-3.046, 9.009, 22.366], [-3.825, 15.244, 22.366], [-4.345, 12.906, 22.366], [-4.865, 10.568, 22.366], [0.245, 10.827, 24.422], [-0.275, 8.489, 24.422], [3.103, 13.945, 24.422], [2.583, 11.607, 24.422], [-1.574, 12.386, 24.422], [-2.093, 10.048, 24.422], [-2.613, 7.71, 24.422], [0.764, 13.166, 24.422], [-3.392, 13.945, 24.422], [-3.912, 11.607, 24.422], [-4.432, 9.269, 24.422], [-1.054, 14.724, 24.422], [2.064, 9.269, 24.422], [-6.25, 10.827, 24.422], [-2.873, 16.283, 24.422]]}, "notes_on_the_results": {"warnings": ["The first layer has been pulled out of shape. For 2 of its 15 Cu, the nearest atom of the film's other layers is 3.24 to 3.26 Å away, against 2.47 Å as it was laid. Parting the film just behind that layer wasn't calculated."]}, "run_times": ["search of a film's placings with PET-MAD (135 atoms): 138 s on 16 vCPUs (AMD EPYC).", "r²SCAN+rVV10 relaxation of a slab, 5 runs (60 to 135 atoms): 30 to 557 s each on 16 vCPUs (AMD EPYC).", "r²SCAN+rVV10 levels of a slab (135 atoms): 230 s on 16 vCPUs (Intel Xeon)."]}